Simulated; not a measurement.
{"formula": "Sr2Ca2P2O", "space_group": "I4/mmm", "property": "electronic permittivity and Born charges", "method": {"name": "HSE06 perturbation theory, with the ions held, on the structure from r²SCAN", "program": "dft", "known_error": "In our tests of HSE06 on 19 crystals without moments, the electronic permittivity was typically 2% from the measured one, and at worst 35% too low."}, "notes": ["Those differ slightly, which adds to the error of any difference between the runs, and can by itself fail a check.", "The indices and the reflectance, at normal incidence, hold well below the gap and above the vibrations, and the polarisability is by Clausius and Mossotti's relation. A single permittivity is a mean over directions, and the single index and the reflectance follow from the mean electronic permittivity. The principal indices are listed lowest first, and the birefringence is their spread.", "Tensors have x along a and y in the plane of a and b, and a Born tensor is that of the atom at its site's listed position, with a row for each direction of the field.", "The structure's stability wasn't tested in HSE06.", "The remaining notes are on the crystal's structure and ground state.", "The gap in r²SCAN is typically 20 to 30% too narrow, by our tests."], "structure": {"cell": {"a": 4.56, "c": 15.808}, "sites": [["Sr", "4e", 0, 0, 0.1716], ["Ca", "4c", 0, 0.5, 0], ["P", "4e", 0, 0, 0.369], ["O", "2a", 0, 0, 0]], "relaxed_in": "r²SCAN", "starting_structure": "a calculated one, made by putting other elements into a structure from the Materials Project or the Crystallography Open Database and relaxing it with the learned potential PET-OMat"}, "values": {"electronic_permittivity": 6.12, "refractive_index": 2.47, "principal_refractive_indices": [2.429, 2.497, 2.497], "birefringence": 0.068, "reflectance_below_the_gap": 0.18, "electronic_polarisability_Å3_per_formula_unit": 24.8, "electronic_permittivity_tensor": [[6.24, 0, 0], [0, 6.24, 0], [0, 0, 5.9]], "born_charges_e": [{"site": "Sr", "mean": 2.34, "tensor": [[2.39, 0, 0], [0, 2.39, 0], [0, 0, 2.24]]}, {"site": "Ca", "mean": 2.27, "tensor": [[2.63, 0, 0], [0, 2.03, 0], [0, 0, 2.16]]}, {"site": "P", "mean": -3.12, "tensor": [[-3.15, 0, 0], [0, -3.15, 0], [0, 0, -3.07]]}, {"site": "O", "mean": -2.98, "tensor": [[-3.15, 0, 0], [0, -3.15, 0], [0, 0, -2.65]]}]}, "ground_state": {"method": "r²SCAN", "program": "dft", "energy_above_hull_meV_per_atom": 0, "magnetic_order": "none"}, "notes_on_the_results": {"notes": ["The field's first k-mesh was too coarse, so HSE06's response is from a finer one."]}, "run_times": {"this_property": ["HSE06 single point (7 atoms, 32 k-points): 14 s on 16 vCPUs (Intel Xeon).", "HSE06 DFPT permittivity and Born charges with their ground state (7 atoms, 32 k-points): 2.8 min on 16 vCPUs (Intel Xeon).", "r²SCAN DFPT permittivity and Born charges with their ground state (7 atoms, 32 k-points): 54 s on 4 vCPUs (Intel Xeon).", "r²SCAN DFPT permittivity and Born charges with their ground state (7 atoms, 100 k-points, further k-points of its own for the field's response): 36 s on 4 vCPUs (AMD EPYC).", "HSE06 DFPT permittivity and Born charges with their ground state (7 atoms, 147 k-points, further k-points of its own for the field's response): 82 s on 32 vCPUs (Intel Xeon).", "Together these used 97 vCPU-minutes."]}}